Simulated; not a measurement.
{"formula": "Ba4ZrO6", "space_group": "R-3c", "property": "lattice thermal conductivity", "of": {"temperature_K": 300}, "method": {"name": "the phonons' Boltzmann equation with three-phonon, four-phonon and isotope scattering, and wave-like tunnelling between branches, on forces from r²SCAN", "program": "The DFT code, phono3py 4.13 and FourPhonon 1.3, with our own scripts for the force constants", "known_error": "In our test of r²SCAN near 300 K on 44 crystals that are bonded in three dimensions, it lay typically 13% above single crystals' measured values and 50% above polycrystals', and one in ten was off by a factor of 2."}, "notes": ["The crystal is taken as perfectly ordered, and any mixing of its elements on one kind of site, as in a solid solution, would usually lower the conductivity, and greatly if their masses differ widely.", "The conductivity is a mean over directions, for the perfect lattice as it is at 0 K, whether or not that survives to this temperature.", "The force constants were fitted to the forces in 64 randomly displaced supercells, with Born charges found by perturbation theory with r²SCAN.", "The strongest bonds set the cubic forces' share, which says little of a loosely held atom.", "The carriers' medians are weighted by the heat that each mode carries, and that of the free path needn't be the product of the other two. These medians follow whichever modes still carry the heat, so more scattering can raise them.", "Branches are counted from the lowest at each wavevector.", "The phonons' mesh has 375 wavevectors, and a listed mode's share of the heat is that of all its equivalent wavevectors together. The modes nearest Γ also stand for the longer waves that the mesh misses, so their shares, and those of the lowest frequencies, depend on the mesh.", "Tunnelling between branches is in the conductivity, and is left out of the shares of the heat and of the medians.", "The grains' walls are taken to scatter every phonon. The values by axis within one grain have the bulk crystal's tunnelling.", "An element's sites are numbered in the order in which the structure lists them.", "Wavevectors q are in the reciprocal axes of the conventional cell.", "The remaining notes are on the crystal's structure and ground state.", "The gap in r²SCAN is typically 20 to 30% too narrow, by our tests."], "values": {"conductivity_W_per_m_K": 2.1, "conductivity_by_axis_W_per_m_K": {"a": 1.8, "b": 1.8, "c": 2.7}, "isotopically_pure_conductivity_W_per_m_K": 2.1, "conductivity_in_100_nm_grains_W_per_m_K": 1.7, "conductivity_by_axis_within_one_100_nm_grain_W_per_m_K": {"a": 1.4, "b": 1.4, "c": 2.3}, "frequency_below_which_heat_is_carried_in_100_nm_grains_cm-1": {"50%": 59, "90%": 213}, "percent_of_heat_by_the_lowest_three_branches_in_100_nm_grains": 45, "lattice_thermal_diffusivity_mm2_per_s": 1.0, "isochoric_heat_capacity_MJ_per_m3_K": 1.99, "heat_carriers": {"median_free_path_nm": 13, "median_speed_km_per_s": 2.2, "median_lifetime_ps": 6.3, "percent_of_heat_capacity_that_carries_half_the_heat": 1.1}, "frequency_below_which_heat_is_carried_cm-1": {"50%": 46, "90%": 200}, "percent_of_heat_by_frequency_cm-1": {"0 to 50": 53, "50 to 100": 21, "100 to 150": 12, "150 to 200": 4, "200 to 250": 4, "250 to 300": 1, "300 to 350": 2, "over 350": 4}, "percent_of_heat_by_branch": {"1": 19, "2": 21, "3": 16, "4": 1, "5": 4, "6": 1, "7 to 66": 38}, "modes_that_carry_the_most_heat": [{"branch": 3, "at": "q = (1/5, 0, 0)", "equivalent_wavevectors": 6, "frequency_cm-1": 33, "speed_km_per_s": 4.2, "lifetime_ps": 16, "percent_of_heat": 5.7}, {"branch": 1, "at": "q = (1/5, 0, 0)", "equivalent_wavevectors": 6, "frequency_cm-1": 17, "speed_km_per_s": 2.3, "lifetime_ps": 48, "percent_of_heat": 4.9}, {"branch": 2, "at": "q = (1/5, 0, 1/5)", "equivalent_wavevectors": 6, "frequency_cm-1": 26, "speed_km_per_s": 2.7, "lifetime_ps": 32, "percent_of_heat": 3.5}, {"branch": 2, "at": "q = (0, 1/5, 1/5)", "equivalent_wavevectors": 6, "frequency_cm-1": 25, "speed_km_per_s": 2.5, "lifetime_ps": 33, "percent_of_heat": 3.2}, {"branch": 3, "at": "q = (0, 0, 1/5)", "equivalent_wavevectors": 2, "frequency_cm-1": 28, "speed_km_per_s": 5.1, "lifetime_ps": 28, "percent_of_heat": 3.2}, {"branch": 2, "at": "q = (1/5, 0, 0)", "equivalent_wavevectors": 6, "frequency_cm-1": 17, "speed_km_per_s": 2.3, "lifetime_ps": 25, "percent_of_heat": 2.5}, {"branch": 3, "at": "q = (1/5, 0, 1/5)", "equivalent_wavevectors": 6, "frequency_cm-1": 41, "speed_km_per_s": 4.1, "lifetime_ps": 9.1, "percent_of_heat": 2.3}, {"branch": 1, "at": "q = (0, 1/5, 1/5)", "equivalent_wavevectors": 6, "frequency_cm-1": 21, "speed_km_per_s": 2.3, "lifetime_ps": 28, "percent_of_heat": 2.3}], "heat_capacity_weighted_anharmonic_linewidth_percent_of_frequency": 3.3, "cubic_forces_at_classical_thermal_displacements_percent_of_harmonic": 16, "four_phonon_percent_of_heat_carrying_phonons_scattering": 9, "tunnelling_percent_of_conductivity": 19}, "structure": {"cell": {"a": 10.412, "c": 12.926}, "sites": [["Ba", "6a", 0, 0, 0.25], ["Ba", "18e", 0.3611, 0, 0.25], ["Zr", "6b", 0, 0, 0], ["O", "36f", 0.0234, 0.1772, 0.4036]], "relaxed_in": "r²SCAN", "starting_structure": "a calculated one from the Materials Project"}, "ground_state": {"method": "r²SCAN", "program": "dft", "energy_above_hull_meV_per_atom": 53, "magnetic_order": "none"}, "notes_on_the_results": {"notes": ["The conductivity would be 9% higher without four-phonon scattering, and unchanged in the relaxation-time approximation.", "Our own correction for the longest sound waves, which phono3py's mesh samples poorly, gives 11% of the conductivity.", "Tunnelling isn't calculated again for the mean values without four-phonon scattering, with one isotope of each element and in grains, but is held at 0.39 W/(m K).", "By the fitted force constants, the lowest optical mode at Γ is 47 cm⁻¹, moving the atoms mostly perpendicular to c, with 90% of its kinetic energy on Ba (69% on Ba1 and 21% on Ba2); and the lowest mode of the waves that double the cell, at q = (1/2, 0, 1/2), is 40 cm⁻¹, moving the atoms mostly perpendicular to c, with 89% of its kinetic energy on Ba (49% on Ba2 and 40% on Ba1).", "A separate calculation of its harmonic spectrum, by frozen waves, found no imaginary mode at its own wavevectors."]}, "run_times": {"this_property": ["Drawing of randomly displaced supercells: 2 s on 4 vCPUs (AMD EPYC).", "r²SCAN single point, 68 runs: from 7 s (66 atoms, 4 k-points) to 33 s (110 atoms, 4 k-points) on 16 vCPUs (AMD EPYC), summing to 19 min.", "r²SCAN DFPT permittivity and Born charges with their ground state (22 atoms, 3×3×3 k-mesh, further k-points of its own for the field's response): 17 s on 16 vCPUs (AMD EPYC).", "phono3py and FourPhonon, phonon Boltzmann transport with three-phonon scattering and randomly sampled four-phonon processes, after a fit of force constants to given forces (22 atoms, 375 three-phonon q-points): 4.7 min on 16 vCPUs (Intel Xeon).", "Together these used 6.4 vCPU-hours."]}}